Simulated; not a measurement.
{"material": "amorphous SiO₂/largely crystalline HfO₂ with an oxide layer of 50% Lu and 50% Mo", "family": "dipole layers between amorphous silica and largely crystalline hafnia", "design": {"dopant": "Lu", "codopant": "Mo", "share": 50}, "added_cations_1e14_per_cm2": {"Lu": 3.63, "Mo": 3.63}, "method": "Learned potentials made this structure. NEP89 quenched the two films, and PET-MAD relaxed them, and then, with every mass set to 25 u, melted the middle of the stack at 5000 K, held it at 3200 K for 4.5 ps, cooled it to 1400 K in 9 ps and then to 100 K, and relaxed it. r²SCAN at 500 eV (PAW, Γ point, dipole correction) then relaxed it for up to 12 steps, towards 0.12 eV/Å. Atoms tagged 0 stayed where the potentials put them, and those tagged 2 moved as one body. The undoped stacks' and crystalline oxides' values were calculated beforehand in the DFT code, with the same PAW files. A threshold shift is the vacuum step of a blank, which is the same stack with a layer of HfO₂, less this stack's.", "check_against_measurements": "This method missed its check: for six elements, differences between mean shifts were 0.32 V off, where 0.25 was allowed and predicting no change gives 0.44. That supports a large change's direction, and not its size. The other quantities are unchecked. No measured shift was compared for Lu. No measured shift was compared for Mo.", "limits": "There is no silicon channel, gate metal or fixed charge, and the layer was put at the interface by hand. The potentials have no explicit long-range electrostatics. PET-MAD's energies favour large dipoles more than r²SCAN's do, so it probably exaggerates differences between layers. The slab's free faces can set its gap. The melt's height is fixed by an assumed volume for each oxide, which the added thickness mostly repeats.", "note": "This is one small glass. Its step scatters from glass to glass by 0.6 to 1.2 V, depending on the layer, so only the mean of many is a prediction. A state's shares are as the DFT code divides it among the atoms, and another division would give other shares.", "zero_of_the_shifts": "The blank only adds HfO₂ to HfO₂, which should shift nothing, yet its vacuum step lies 0.26 ± 0.05 V from that of the stack with no layer, for an unknown cause. So the zero of these shifts is unsure by about that much, and those from the blank were mostly more negative than the measured ones. This layer's mean shift is negative from the blank and positive from the stack with no layer, so the calculation doesn't show which way it moves a threshold.", "threshold_shift_of_all_cells_V": {"mean": -0.122, "standard_error": 0.081, "cells": 127, "mean_from_the_stack_with_no_layer": 0.147}, "r2SCAN": {"vacuum_step_hafnia_less_silica_eV": -1.138, "slab_gap_eV": 2.192, "highest_filled_state_shares": {"Si": 0.0, "O": 0.95, "Hf": 0.04, "Lu": 0.01, "Mo": 0.0}, "lowest_empty_state_shares": {"Si": 0.0, "O": 0.37, "Hf": 0.03, "Lu": 0.01, "Mo": 0.59}, "threshold_shift_V": -0.389, "largest_force_left_eV_per_angstrom": 0.147, "dopants": {"Lu": {"effective_coordination_number": 5.25, "oxygen_bond_angstrom": 2.198, "share_of_its_oxygens_on_Si": 0.26, "share_of_its_oxygens_on_Hf": 0.58}, "Mo": {"effective_coordination_number": 4.01, "oxygen_bond_angstrom": 1.795, "share_of_its_oxygens_on_Si": 0.12, "share_of_its_oxygens_on_Hf": 0.47}}, "Si_O_Si_bridges": 43, "oxygens_on_one_Si": 10, "O_O_bonds": 0}, "structure_from_the_learned_potentials": {"cell_angstrom": [10.5, 10.5, 30.0], "elements": "Si O O O O O O O O O Si O Si O O Si Si Si O O O O Si O O O O O Si O O Si O O O Si Si O O O O O O O O Si O Si O O Si Si Si O Si Si Si Si O O Si O O Si O O O Si O O Si O O O Hf Hf Hf O O Hf Hf O O O O Hf O O O Hf O O Hf O O O Hf O O Hf Hf Hf O Hf O O O O Hf O Hf O O O Hf Hf O O O O Hf O Hf O Hf O O O O Hf O O O O O O O Hf O O O O Hf Hf Lu O O Mo Lu O Lu O O O Mo O Mo Mo O O O O O O Lu O O O O O", "tags": "10111111100010110000100100100100111111000100100010111111100011001100011121121111111122221112121212122121122122222111212221212212122211211121122211111111111111111111111111", "positions_angstrom": [[6.992, 4.131, 12.264], [1.604, 3.578, 8.725], [9.143, 1.527, 9.731], [1.575, 1.482, 13.561], [7.818, 5.52, 12.153], [8.086, 9.683, 9.918], [7.297, 10.484, 12.349], [5.462, 4.16, 11.863], [2.907, 9.846, 10.212], [5.848, 6.997, 9.088], [1.526, 3.075, 7.192], [8.261, 9.441, 5.461], [9.169, 2.653, 10.87], [1.726, 1.472, 7.127], [9.873, 7.156, 11.978], [0.657, 8.143, 11.832], [8.939, 3.014, 6.107], [4.393, 4.19, 7.134], [9.164, 0.213, 7.584], [5.529, 4.785, 6.076], [4.455, 1.398, 10.604], [5.599, 0.946, 6.289], [9.341, 0.075, 5.966], [0.328, 8.802, 15.744], [7.541, 5.536, 7.645], [2.897, 3.779, 6.528], [0.718, 4.06, 13.619], [0.413, 10.182, 5.704], [8.28, 0.438, 8.904], [7.257, 3.608, 13.79], [4.138, 5.215, 8.367], [7.196, 8.347, 6.093], [10.076, 3.899, 10.337], [7.367, 8.037, 11.835], [9.928, 2.148, 12.224], [0.853, 2.681, 12.777], [2.09, 8.797, 9.294], [6.43, 10.162, 15.029], [1.435, 9.415, 7.944], [3.192, 10.084, 6.056], [8.231, 4.339, 5.404], [0.467, 9.398, 12.836], [5.116, 2.912, 7.83], [6.744, 0.899, 8.619], [8.387, 6.715, 9.829], [7.1, 5.345, 6.086], [7.702, 2.66, 7.131], [7.386, 6.855, 8.589], [3.114, 7.59, 8.845], [7.171, 6.848, 5.405], [1.182, 3.979, 10.213], [4.299, 6.548, 9.276], [1.93, 4.967, 14.323], [7.689, 3.099, 11.207], [4.383, 10.469, 9.911], [8.39, 6.823, 11.449], [7.013, 9.427, 11.098], [1.708, 10.411, 6.688], [7.702, 8.119, 7.622], [9.097, 1.572, 5.315], [6.137, 3.11, 14.87], [1.812, 2.985, 11.416], [4.488, 10.1, 8.285], [6.295, 1.896, 7.428], [0.82, 8.406, 10.23], [1.518, 6.316, 15.067], [5.653, 8.899, 6.111], [4.717, 10.113, 6.676], [10.487, 3.394, 6.618], [1.719, 5.431, 10.611], [2.742, 6.084, 11.708], [4.097, 6.335, 10.877], [4.688, 5.792, 24.685], [8.891, 6.165, 16.238], [1.99, 3.996, 20.461], [6.127, 9.296, 23.158], [7.504, 2.151, 17.862], [6.446, 5.591, 21.019], [0.761, 9.266, 21.064], [0.032, 7.584, 20.05], [3.364, 7.47, 20.651], [8.92, 6.173, 19.837], [9.323, 3.107, 17.619], [4.95, 2.407, 14.079], [2.246, 5.794, 24.633], [0.876, 2.295, 23.153], [9.939, 9.294, 24.684], [5.012, 0.545, 22.867], [1.006, 5.998, 21.033], [4.998, 0.62, 20.48], [8.708, 8.754, 20.137], [10.261, 7.545, 22.87], [2.988, 3.96, 17.253], [5.013, 7.544, 22.871], [5.096, 7.608, 19.806], [10.262, 4.045, 22.869], [0.543, 10.499, 14.49], [2.246, 2.295, 24.626], [6.35, 9.575, 21.014], [8.792, 4.043, 24.262], [6.13, 2.294, 23.163], [5.192, 4.006, 20.158], [9.939, 5.794, 24.684], [7.034, 7.333, 20.084], [3.627, 9.545, 21.072], [5.012, 4.043, 22.87], [2.288, 0.542, 22.671], [6.712, 6.417, 18.177], [0.878, 5.795, 23.158], [2.246, 9.298, 24.631], [3.54, 4.042, 24.259], [7.497, 2.297, 24.64], [7.54, 4.04, 22.678], [6.096, 2.265, 21.124], [10.384, 2.054, 19.042], [8.038, 0.186, 20.337], [7.54, 0.55, 22.678], [1.145, 2.086, 20.993], [7.539, 7.544, 22.677], [4.687, 9.294, 24.682], [3.54, 0.543, 24.256], [6.447, 0.762, 19.077], [6.126, 5.793, 23.16], [3.696, 2.672, 20.57], [3.541, 7.543, 24.26], [7.497, 9.298, 24.631], [3.902, 6.314, 16.983], [2.29, 4.046, 22.672], [4.687, 4.121, 18.261], [8.792, 7.544, 24.26], [9.94, 2.293, 24.682], [10.261, 0.544, 22.866], [2.024, 7.8, 19.25], [1.044, 0.335, 18.774], [4.688, 2.292, 24.685], [3.58, 5.354, 20.516], [9.008, 1.968, 20.631], [2.037, 0.23, 20.552], [7.497, 5.795, 24.633], [7.102, 3.646, 19.147], [10.36, 7.448, 17.927], [2.29, 7.544, 22.676], [0.877, 9.294, 23.157], [8.793, 0.544, 24.261], [9.935, 5.153, 17.965], [1.85, 2.845, 18.51], [8.098, 8.772, 17.165], [9.267, 7.892, 16.332], [8.468, 4.129, 20.733], [1.551, 5.318, 17.782], [4.099, 2.706, 12.209], [6.079, 7.268, 15.65], [2.965, 5.104, 12.99], [3.511, 0.505, 19.085], [7.768, 9.955, 14.064], [3.622, 1.837, 16.779], [5.662, 6.061, 16.738], [2.524, 0.608, 17.371], [5.503, 9.496, 10.62], [6.816, 2.226, 16.048], [2.043, 7.415, 12.278], [2.93, 9.505, 16.786], [9.114, 0.547, 14.603], [5.751, 4.516, 15.734], [1.964, 7.362, 16.94], [8.496, 8.38, 14.502], [10.46, 4.016, 19.791], [8.859, 0.726, 18.489], [2.71, 3.977, 15.32], [1.126, 0.935, 16.241]]}, "structure_after_r2SCAN": {"cell_angstrom": [10.5, 10.5, 30.0], "elements": "Si O O O O O O O O O Si O Si O O Si Si Si O O O O Si O O O O O Si O O Si O O O Si Si O O O O O O O O Si O Si O O Si Si Si O Si Si Si Si O O Si O O Si O O O Si O O Si O O O Hf Hf Hf O O Hf Hf O O O O Hf O O O Hf O O Hf O O O Hf O O Hf Hf Hf O Hf O O O O Hf O Hf O O O Hf Hf O O O O Hf O Hf O Hf O O O O Hf O O O O O O O Hf O O O O Hf Hf Lu O O Mo Lu O Lu O O O Mo O Mo Mo O O O O O O Lu O O O O O", "tags": "10111111100010110000100100100100111111000100100010111111100011001100011121121111111122221112121212122121122122222111212221212212122211211121122211111111111111111111111111", "positions_angstrom": [[6.934, 4.057, 12.181], [1.604, 3.578, 8.725], [9.148, 1.558, 9.656], [1.347, 1.216, 13.47], [7.663, 5.515, 12.171], [8.114, 9.688, 9.928], [7.313, 10.451, 12.392], [5.384, 4.08, 11.893], [2.917, 9.758, 10.226], [5.848, 6.997, 9.088], [1.526, 3.075, 7.192], [8.261, 9.441, 5.461], [9.09, 2.688, 10.778], [1.726, 1.472, 7.127], [9.911, 6.916, 11.914], [0.658, 7.954, 11.774], [8.939, 3.014, 6.107], [4.393, 4.19, 7.134], [9.164, 0.213, 7.584], [5.529, 4.785, 6.076], [4.414, 1.365, 10.531], [5.599, 0.946, 6.289], [9.341, 0.075, 5.966], [0.4, 8.383, 15.612], [7.541, 5.536, 7.645], [2.897, 3.779, 6.528], [0.669, 3.829, 13.538], [0.413, 10.182, 5.704], [8.28, 0.438, 8.904], [7.332, 3.349, 13.594], [4.138, 5.215, 8.367], [7.196, 8.347, 6.093], [10.036, 3.926, 10.311], [7.507, 8.115, 11.955], [9.733, 2.093, 12.145], [0.704, 2.448, 12.694], [2.092, 8.747, 9.269], [6.488, 9.452, 14.875], [1.435, 9.415, 7.944], [3.192, 10.084, 6.056], [8.231, 4.339, 5.404], [0.366, 9.199, 12.743], [5.116, 2.912, 7.83], [6.744, 0.899, 8.619], [8.33, 6.741, 9.869], [7.1, 5.345, 6.086], [7.702, 2.66, 7.131], [7.386, 6.855, 8.589], [3.131, 7.573, 8.791], [7.171, 6.848, 5.405], [1.14, 3.907, 10.21], [4.305, 6.545, 9.257], [1.978, 4.606, 14.16], [7.604, 3.196, 10.969], [4.377, 10.413, 9.905], [8.379, 6.75, 11.485], [7.041, 9.475, 11.11], [1.708, 10.411, 6.688], [7.702, 8.119, 7.622], [9.097, 1.572, 5.315], [6.276, 2.587, 14.583], [1.675, 2.8, 11.346], [4.488, 10.1, 8.285], [6.295, 1.896, 7.428], [0.842, 8.26, 10.185], [1.609, 5.917, 14.955], [5.653, 8.899, 6.111], [4.717, 10.113, 6.676], [10.487, 3.394, 6.618], [1.742, 5.337, 10.577], [2.763, 5.98, 11.661], [4.106, 6.325, 10.854], [5.023, 4.986, 24.302], [9.201, 5.534, 15.901], [2.272, 3.224, 20.076], [6.462, 8.489, 22.775], [7.789, 1.423, 17.446], [6.763, 4.8, 20.655], [1.096, 8.503, 20.702], [0.344, 6.805, 19.738], [3.743, 6.688, 20.317], [9.219, 5.381, 19.503], [9.578, 2.397, 17.188], [5.119, 1.879, 13.76], [2.582, 4.988, 24.251], [1.212, 1.488, 22.77], [10.274, 8.488, 24.302], [5.347, -0.261, 22.484], [1.294, 5.156, 20.669], [5.33, -0.135, 20.077], [9.057, 7.978, 19.802], [10.596, 6.738, 22.487], [3.256, 3.33, 16.873], [5.348, 6.737, 22.488], [5.439, 6.828, 19.427], [10.598, 3.239, 22.486], [0.528, 10.152, 14.49], [2.582, 1.489, 24.243], [6.692, 8.806, 20.608], [9.128, 3.237, 23.879], [6.465, 1.488, 22.78], [5.496, 3.23, 19.835], [10.274, 4.988, 24.302], [7.379, 6.554, 19.736], [3.97, 8.788, 20.658], [5.348, 3.237, 22.488], [2.623, -0.264, 22.288], [7.029, 5.585, 17.862], [1.213, 4.989, 22.776], [2.582, 8.492, 24.248], [3.875, 3.236, 23.876], [7.833, 1.491, 24.258], [7.876, 3.234, 22.295], [6.479, 1.462, 20.747], [10.701, 1.292, 18.533], [8.365, -0.593, 19.878], [7.875, -0.256, 22.295], [1.474, 1.332, 20.618], [7.874, 6.738, 22.294], [5.023, 8.487, 24.299], [3.876, -0.264, 23.874], [6.746, 0.009, 18.648], [6.462, 4.987, 22.778], [4.063, 1.816, 20.198], [3.877, 6.736, 23.877], [7.832, 8.492, 24.248], [4.106, 5.78, 16.778], [2.625, 3.24, 22.289], [4.883, 3.502, 17.985], [9.127, 6.738, 23.878], [10.276, 1.487, 24.299], [10.596, -0.262, 22.484], [2.356, 7.04, 18.97], [1.37, -0.43, 18.446], [5.023, 1.486, 24.302], [3.892, 4.573, 20.243], [9.354, 1.156, 20.17], [2.361, -0.526, 20.191], [7.833, 4.989, 24.25], [7.364, 2.855, 18.762], [10.636, 6.758, 17.657], [2.625, 6.738, 22.293], [1.212, 8.488, 22.774], [9.128, -0.262, 23.878], [10.2, 4.458, 17.586], [2.23, 2.108, 18.159], [8.262, 7.948, 17.073], [9.434, 7.275, 16.061], [8.778, 3.296, 20.333], [1.82, 4.604, 17.464], [4.018, 2.6, 12.179], [6.325, 6.551, 15.396], [2.97, 4.886, 12.838], [3.834, -0.257, 18.645], [7.824, 9.401, 13.892], [3.867, 1.243, 16.333], [5.835, 5.402, 16.518], [2.827, 0.027, 17.048], [5.531, 9.468, 10.622], [7.018, 1.655, 15.667], [2.048, 7.278, 12.282], [3.087, 8.965, 16.288], [9.069, 0.001, 14.631], [5.688, 3.85, 15.519], [2.185, 6.871, 16.753], [8.626, 7.818, 14.336], [10.757, 3.221, 19.355], [9.162, -0.035, 18.011], [2.842, 3.493, 14.933], [1.256, 0.544, 16.175]]}, "run_times": ["melt and quench of 2 cells with the learned potential PET-MAD, 64 runs (170 atoms): 2,502 to 6,261 s each on 4 vCPUs (AMD EPYC, Intel Xeon).", "r²SCAN relaxation, 128 runs (170 atoms): 121 to 1,230 s each on 16 vCPUs (AMD EPYC, Intel Xeon).", "HSE06 single point, 4 runs (170 atoms): 420 to 879 s each on 16 vCPUs (AMD EPYC)."]}